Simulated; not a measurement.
{"formula": "BaPd(IO3)4", "space_group": "P1", "property": "relaxed structure and ground state", "method": {"name": "AM05", "program": "VASP 6.6.1", "in_general": "The crystal is relaxed with density functional theory in VASP, a plane-wave PAW code, using AM05, a GGA functional, with spin. DFT starts from a learned potential's guess (PET-MAD or PET-OMat) where that lies near the starting structure, and from the starting structure too where the guess goes far. A few collinear magnetic orders are tried wherever a moment survives, and the relaxation keeps the starting symmetry unless such an order lowers it. All this is at 0 K, for perfectly ordered crystals, without zero-point energy, spin–orbit coupling, a Hubbard U or long-range dispersion forces. VASP gives the energies, forces and stresses, and our own optimiser moves the atoms and the cell, with the stress corrected for the finite cutoff."}, "structure": {"cell": {"a": 5.955, "b": 7.412, "c": 8.013, "alpha": 105.06, "beta": 94.52, "gamma": 113.17}, "sites": [["Ba", "1a", 0.0001, -0.0008, -0.0019], ["Pd", "1a", 0.2242, 0.9968, 0.4715], ["I", "1a", 0.3055, 0.6997, 0.6913], ["I", "1a", 0.2999, 0.6392, 0.1713], ["I", "1a", 0.6109, 0.3457, 0.8452], ["I", "1a", 0.6812, 0.2999, 0.3354], ["O", "1a", 0.0259, 0.3909, 0.087], ["O", "1a", 0.0874, 0.79, 0.5971], ["O", "1a", 0.108, 0.785, 0.2352], ["O", "1a", 0.1762, 0.7053, 0.8919], ["O", "1a", 0.2966, 0.2134, 0.6991], ["O", "1a", 0.3418, 0.2029, 0.3428], ["O", "1a", 0.4085, 0.6356, 0.388], ["O", "1a", 0.4798, 0.3085, 0.0403], ["O", "1a", 0.5818, 0.9452, 0.7744], ["O", "1a", 0.6303, 0.604, 0.8778], ["O", "1a", 0.6912, 0.0566, 0.2272], ["O", "1a", 0.808, 0.342, 0.564]], "relaxed_in": "AM05", "starting_structure": "a measured one from the Crystallography Open Database", "before_relaxation": {"space_group": "P1", "cell": {"a": 5.753, "b": 7.33, "c": 8.119, "alpha": 105.49, "beta": 94.39, "gamma": 112.42}, "sites": [["Ba", "1a", 0, 0, 0], ["Pd", "1a", 0.2128, 0.9973, 0.4757], ["I", "1a", 0.2985, 0.6913, 0.6889], ["I", "1a", 0.3077, 0.6441, 0.1756], ["I", "1a", 0.6072, 0.3428, 0.8489], ["I", "1a", 0.6821, 0.307, 0.3455], ["O", "1a", 0.0314, 0.3975, 0.0949], ["O", "1a", 0.0744, 0.7745, 0.5884], ["O", "1a", 0.1074, 0.7906, 0.2329], ["O", "1a", 0.1694, 0.6942, 0.8845], ["O", "1a", 0.2884, 0.212, 0.7066], ["O", "1a", 0.3424, 0.2166, 0.3568], ["O", "1a", 0.4244, 0.6466, 0.3865], ["O", "1a", 0.4844, 0.3097, 0.0453], ["O", "1a", 0.5784, 0.938, 0.7711], ["O", "1a", 0.6264, 0.6029, 0.8772], ["O", "1a", 0.6944, 0.0628, 0.227], ["O", "1a", 0.8134, 0.3406, 0.5641]]}}, "values": {"volume_Å3_per_atom": 17.08, "density_g_per_cm3": 5.1, "band_gap_eV": 1.98, "least_direct_gap_eV": 2.03, "magnetic_order": "none"}, "measured": ["Measured at an unlisted temperature: a = 5.753 Å, b = 7.330 Å, c = 8.119 Å, α = 105.49°, β = 94.39° and γ = 112.42° (Sun et al., Inorganic Chemistry, 2010; COD 4316840). The relaxed volume is 2.9% larger. In the measured cell, the relaxed fractional coordinates put every atom within 0.12 Å of its measured place."], "notes_on_the_results": {"notes": ["Relaxed BaPd(IO₃)₄: space group P1, 18 atoms in the primitive cell, 17.08 Å³ per atom, 5.10 g/cm³", "Neighbours: Ba has 10 O (8 at 2.74 to 2.95 and 2 at 3.36 to 3.44 Å). Pd has 4 O (2 at 1.98 and 2 at 1.99 Å) [PdO₄ square, angles 86 to 94°]. I1, I2, I3 and I4 have 3 O at 1.81 to 1.87 Å [IO₃ trigonal pyramid]. O1, O4, O8, O9, O10 and O11 have 1 I at 1.81 to 1.84 Å and 1 Ba at 2.74 to 2.80 Å. O2 and O5 have 1 I at 1.86 to 1.87 Å, 1 Pd at 1.98 to 1.99 Å (I–O–Pd 117 to 121°) and 1 Ba at 3.36 to 3.44 Å. O3 and O6 have 1 I at 1.87 Å, 1 Pd at 1.98 to 1.99 Å (I–O–Pd 114 to 117°) and 1 Ba at 2.93 to 2.95 Å. O7 and O12 have 1 I at 1.81 to 1.82 Å. The shortest Ba–Pd distance is 3.93 Å.", "Elemental O couldn't be calculated in AM05, so there is no formation energy.", "Magnetism: no moments survive from a start with parallel spins.", "Band gap (AM05): 1.98 eV, indirect, from the zone-boundary point k = (0, 0, 0.5) to the zone-boundary point k = (0.5, 0, −0.5). The least direct gap is 2.03 eV, at the zone-boundary point k = (0.5, 0, −0.5). Here k is in the reciprocal axes of the conventional cell."]}, "run_times": {"this_calculation": ["VASP, AM05 single point, 2 runs (18 atoms): 9.2 min (24 k-points, spin-polarised, light settings) and 17 min (80 k-points) on 32 vCPUs.", "The learned potential PET-OMat, finite-difference Hessian to precondition DFT's relaxation (18 atoms): 15 s on 4 vCPUs (AMD EPYC).", "VASP, AM05 relaxation (18 atoms, 24 k-points, 4 steps): 10 min on 32 vCPUs (AMD EPYC).", "VASP, AM05 single point with band energies (18 atoms, 36 k-points, bands at 230 k-points): 15 min on 32 vCPUs (AMD EPYC).", "Together these used 27 vCPU-hours."]}}